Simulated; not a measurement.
{"material": "amorphous SiO₂/largely crystalline HfO₂ with an oxide layer of 50% Ge and 50% Pm", "family": "dipole layers between amorphous silica and largely crystalline hafnia", "design": {"dopant": "Pm", "codopant": "Ge", "share": 50}, "added_cations_1e14_per_cm2": {"Ge": 3.63, "Pm": 3.63}, "method": "Learned potentials made this structure. NEP89 quenched the two films, and PET-MAD relaxed them, and then, with every mass set to 25 u, melted the middle of the stack at 5000 K, held it at 3200 K for 4.5 ps, cooled it to 1400 K in 9 ps and then to 100 K, and relaxed it. r²SCAN in our DFT code at 500 eV (PAW, Γ point, dipole correction) then relaxed it for up to 12 steps, towards 0.12 eV/Å. Atoms tagged 0 stayed where the potentials put them, and those tagged 2 moved as one body. The undoped stacks' and crystalline oxides' values were calculated beforehand in our DFT code, with the same PAW files. A threshold shift is the vacuum step of a blank, which is the same stack with a layer of HfO₂, less this stack's. The learned potential is poor for open 4f shells, so it melted La in place of Pm, and only the DFT relaxation tells the two apart. There Pm is trivalent, with its 4f electrons held in the core, so their levels are left out of the gap.", "check_against_measurements": "This method missed its check: for six elements, differences between mean shifts were 0.32 V off, where 0.25 was allowed and predicting no change gives 0.44. That supports a large change's direction, and not its size. The other quantities are unchecked. No measured shift was compared for Ge. No measured shift was compared for Pm.", "limits": "There is no silicon channel, gate metal or fixed charge, and the layer was put at the interface by hand. The potentials have no explicit long-range electrostatics. PET-MAD's energies favour large dipoles more than r²SCAN's do, so it probably exaggerates differences between layers. The slab's free faces can set its gap. The melt's height is fixed by an assumed volume for each oxide, which the added thickness mostly repeats.", "note": "This is one small glass. Its step scatters from glass to glass by 0.6 to 1.2 V, depending on the layer, so only the mean of many is a prediction. A state's shares are as our DFT code divides it among the atoms, and another division would give other shares.", "caution": "Some of these results are doubtful; see the notes after them.", "zero_of_the_shifts": "The blank only adds HfO₂ to HfO₂, which should shift nothing, yet its vacuum step lies 0.26 ± 0.05 V from that of the stack with no layer, for an unknown cause. So the zero of these shifts is unsure by about that much, and those from the blank were mostly more negative than the measured ones. This layer's mean shift is negative from the blank and positive from the stack with no layer, so the calculation doesn't show which way it moves a threshold.", "threshold_shift_of_all_cells_V": {"mean": -0.233, "standard_error": 0.072, "cells": 126, "mean_from_the_stack_with_no_layer": 0.036}, "r2SCAN": {"vacuum_step_hafnia_less_silica_eV": -3.174, "slab_gap_eV": 3.211, "highest_filled_state_shares": {"Si": 0.03, "O": 0.96, "Hf": 0.01, "Ge": 0.0, "Pm": 0.01}, "lowest_empty_state_shares": {"Si": 0.0, "O": 0.39, "Hf": 0.61, "Ge": 0.0, "Pm": 0.0}, "threshold_shift_V": 1.333, "largest_force_left_eV_per_angstrom": 0.069, "dopants": {"Ge": {"effective_coordination_number": 4.31, "oxygen_bond_angstrom": 1.784, "share_of_its_oxygens_on_Si": 0.31, "share_of_its_oxygens_on_Hf": 0.56}, "Pm": {"effective_coordination_number": 4.34, "oxygen_bond_angstrom": 2.312, "share_of_its_oxygens_on_Si": 0.65, "share_of_its_oxygens_on_Hf": 0.53}}, "Si_O_Si_bridges": 40, "oxygens_on_one_Si": 16, "O_O_bonds": 0}, "structure_from_the_learned_potentials": {"cell_angstrom": [10.5, 10.5, 29.0], "elements": "Si O O O O Si Si O O O Si O Si O O Si Si O Si Si O O O O O O O Si O O Si O O O O O O O Si O Si Si O O Si O Si O O O O Si O O O O Si O O O Si O O Si O O Si O O Si Si Si O O O O Hf O O Hf Hf O O O O O Hf O O O O O Hf O O O Hf O O O O O O Hf O O Hf Hf Hf O O O O O Hf O O Hf Hf Hf O O Hf O O Hf O O O O Hf Hf O O Hf O Hf O Hf Hf O Hf Hf O O O O O O Ge O Ge O O Pm Ge O O O Ge Pm Pm O Pm O O", "tags": "1111101001001000110101010100110100111100100110101001001000011110010110111121112112111211121211222122111121221212211111122222212121221122221222221111111111111111111111", "positions_angstrom": [[2.07, 4.866, 14.514], [7.882, 8.307, 12.519], [2.978, 8.819, 9.816], [5.416, 1.454, 15.223], [9.272, 3.432, 19.089], [1.683, 9.349, 5.746], [9.478, 6.126, 9.392], [3.358, 4.165, 8.342], [4.925, 0.256, 5.504], [9.324, 6.884, 10.787], [9.61, 0.079, 5.931], [5.833, 0.377, 7.971], [3.731, 1.738, 11.172], [0.012, 7.313, 8.623], [5.95, 8.423, 5.175], [5.747, 9.278, 8.241], [8.517, 3.097, 9.643], [2.789, 2.896, 11.817], [7.364, 8.308, 6.019], [5.985, 3.532, 11.423], [2.105, 6.207, 7.59], [7.005, 3.61, 10.156], [8.967, 1.576, 5.753], [0.508, 5.387, 14.499], [4.511, 8.769, 7.295], [5.519, 8.684, 9.724], [7.072, 8.589, 7.602], [4.584, 9.181, 5.701], [8.254, 7.953, 15.125], [1.15, 9.053, 11.67], [1.116, 0.447, 8.052], [3.088, 0.312, 11.593], [8.209, 4.13, 6.443], [3.106, 8.949, 5.023], [1.916, 8.837, 14.251], [5.297, 2.011, 11.571], [9.083, 2.03, 10.68], [6.248, 6.715, 14.022], [8.014, 2.541, 6.675], [8.266, 6.064, 8.343], [9.0, 7.1, 12.336], [0.682, 6.831, 7.218], [0.907, 7.991, 6.14], [10.266, 7.661, 13.219], [7.16, 8.09, 13.982], [1.533, 2.036, 8.036], [9.307, 0.622, 16.464], [8.243, 2.182, 8.247], [2.095, 5.066, 10.396], [2.145, 10.183, 7.058], [6.48, 2.259, 6.267], [2.114, 9.836, 10.672], [10.131, 0.107, 7.488], [10.202, 5.732, 6.562], [6.824, 3.732, 12.788], [7.892, 6.78, 5.85], [8.597, 5.654, 6.793], [3.987, 2.076, 7.076], [8.492, 9.428, 5.611], [9.564, 4.449, 9.586], [3.076, 4.483, 11.599], [3.909, 6.498, 9.366], [4.694, 4.545, 11.288], [5.31, 1.259, 6.708], [0.48, 10.253, 5.052], [3.639, 1.837, 9.579], [3.064, 2.584, 8.275], [1.172, 0.094, 9.619], [4.207, 7.609, 11.845], [2.675, 5.5, 8.91], [4.198, 7.83, 10.257], [0.69, 9.012, 13.21], [5.331, 8.145, 18.26], [1.752, 8.34, 18.217], [1.871, 9.36, 22.163], [10.345, 1.83, 16.216], [3.473, 4.338, 18.485], [5.367, 5.227, 18.435], [8.87, 9.36, 22.161], [3.657, 9.41, 18.27], [0.204, 9.536, 18.626], [3.622, 9.034, 23.976], [3.819, 2.755, 19.741], [1.51, 3.227, 18.96], [0.064, 5.506, 20.156], [1.867, 1.388, 21.961], [8.811, 7.03, 19.874], [7.164, 5.482, 20.344], [3.588, 5.482, 20.316], [5.37, 4.109, 22.162], [8.375, 4.763, 15.304], [8.871, 4.112, 22.165], [5.308, 6.796, 19.833], [5.647, 4.419, 14.963], [3.62, 1.341, 23.916], [0.119, 6.593, 23.926], [3.622, 10.473, 22.445], [2.93, 5.857, 15.434], [7.121, 6.592, 23.921], [1.872, 4.112, 22.16], [8.73, 0.689, 18.041], [7.183, 0.239, 20.271], [8.878, 8.594, 18.47], [5.37, 1.519, 19.911], [0.123, 3.782, 23.975], [6.154, 9.419, 14.109], [5.37, 7.888, 23.552], [0.12, 10.475, 22.446], [10.14, 3.599, 15.115], [7.119, 3.782, 23.977], [6.962, 2.769, 19.869], [0.12, 9.036, 23.975], [8.868, 1.388, 21.965], [3.608, 0.235, 20.323], [2.064, 1.529, 19.855], [1.888, 5.622, 18.342], [0.094, 0.564, 20.154], [8.707, 1.669, 19.845], [1.884, 6.978, 19.851], [8.87, 7.888, 23.552], [8.872, 6.64, 21.967], [3.622, 6.592, 23.924], [5.37, 2.637, 23.551], [5.368, 1.387, 21.965], [0.12, 1.342, 23.918], [7.335, 4.409, 18.562], [7.119, 9.033, 23.976], [3.594, 8.011, 19.979], [5.368, 6.635, 21.968], [1.936, 0.397, 18.23], [8.87, 2.637, 23.551], [1.87, 7.889, 23.555], [10.435, 4.628, 16.988], [10.329, 9.825, 16.554], [0.121, 5.227, 22.452], [5.371, 9.359, 22.159], [3.621, 5.226, 22.45], [7.121, 1.341, 23.922], [6.944, 9.395, 18.605], [7.121, 5.224, 22.45], [1.869, 6.64, 21.97], [1.871, 2.637, 23.547], [7.122, 10.475, 22.448], [3.62, 3.783, 23.975], [8.168, 0.749, 15.272], [8.42, 5.758, 12.94], [3.985, 3.186, 16.93], [2.729, 5.215, 13.006], [1.792, 3.291, 14.842], [7.142, 5.017, 14.033], [8.532, 5.99, 18.171], [5.491, 3.075, 16.039], [6.846, 9.539, 16.673], [7.022, 7.985, 20.129], [8.702, 1.068, 12.597], [0.27, 4.456, 18.665], [0.145, 8.107, 20.159], [0.02, 10.417, 13.625], [6.8, 3.051, 17.186], [6.487, 0.096, 15.416], [3.875, 7.483, 14.103], [9.877, 6.818, 16.024], [3.541, 9.634, 16.329], [1.93, 0.506, 15.475], [9.572, 2.74, 13.518], [5.302, 0.274, 18.402]]}, "structure_after_r2SCAN": {"cell_angstrom": [10.5, 10.5, 29.0], "elements": "Si O O O O Si Si O O O Si O Si O O Si Si O Si Si O O O O O O O Si O O Si O O O O O O O Si O Si Si O O Si O Si O O O O Si O O O O Si O O O Si O O Si O O Si O O Si Si Si O O O O Hf O O Hf Hf O O O O O Hf O O O O O Hf O O O Hf O O O O O O Hf O O Hf Hf Hf O O O O O Hf O O Hf Hf Hf O O Hf O O Hf O O O O Hf Hf O O Hf O Hf O Hf Hf O Hf Hf O O O O O O Ge O Ge O O Pm Ge O O O Ge Pm Pm O Pm O O", "tags": "1111101001001000110101010100110100111100100110101001001000011110010110111121112112111211121211222122111121221212211111122222212121221122221222221111111111111111111111", "positions_angstrom": [[1.925, 4.864, 14.54], [7.748, 8.292, 12.486], [2.954, 8.81, 9.788], [5.216, 1.377, 15.166], [8.99, 3.295, 19.162], [1.683, 9.349, 5.746], [9.465, 6.12, 9.397], [3.358, 4.165, 8.342], [4.925, 0.256, 5.504], [9.269, 6.893, 10.782], [9.61, 0.079, 5.931], [5.833, 0.377, 7.971], [3.633, 1.725, 11.179], [0.012, 7.313, 8.623], [5.95, 8.423, 5.175], [5.747, 9.278, 8.241], [8.44, 3.089, 9.656], [2.666, 2.882, 11.804], [7.364, 8.308, 6.019], [5.881, 3.504, 11.392], [2.105, 6.207, 7.59], [6.9, 3.58, 10.124], [8.967, 1.576, 5.753], [0.368, 5.404, 14.631], [4.511, 8.769, 7.295], [5.502, 8.682, 9.727], [7.072, 8.589, 7.602], [4.584, 9.181, 5.701], [7.996, 7.933, 15.099], [1.083, 8.986, 11.61], [1.116, 0.447, 8.052], [3.002, 0.292, 11.595], [8.209, 4.13, 6.443], [3.106, 8.949, 5.023], [1.876, 8.777, 14.166], [5.19, 2.0, 11.597], [8.958, 2.011, 10.714], [6.053, 6.651, 13.929], [8.014, 2.541, 6.675], [8.266, 6.064, 8.343], [8.889, 7.095, 12.318], [0.682, 6.831, 7.218], [0.907, 7.991, 6.14], [10.143, 7.659, 13.212], [6.962, 8.029, 13.905], [1.533, 2.036, 8.036], [9.1, 0.504, 16.4], [8.243, 2.182, 8.247], [2.038, 5.09, 10.378], [2.145, 10.183, 7.058], [6.48, 2.259, 6.267], [2.073, 9.802, 10.65], [10.131, 0.107, 7.488], [10.202, 5.732, 6.562], [6.738, 3.723, 12.736], [7.892, 6.78, 5.85], [8.597, 5.654, 6.793], [3.987, 2.076, 7.076], [8.492, 9.428, 5.611], [9.495, 4.439, 9.638], [2.964, 4.47, 11.599], [3.917, 6.483, 9.358], [4.584, 4.526, 11.312], [5.31, 1.259, 6.708], [0.48, 10.253, 5.052], [3.606, 1.83, 9.587], [3.064, 2.584, 8.275], [1.137, 0.087, 9.617], [4.128, 7.588, 11.817], [2.675, 5.5, 8.91], [4.176, 7.823, 10.234], [0.634, 8.942, 13.145], [5.05, 7.98, 18.24], [1.459, 8.179, 18.209], [1.568, 9.233, 22.154], [10.164, 1.686, 16.14], [3.206, 4.193, 18.434], [5.098, 5.079, 18.449], [8.566, 9.233, 22.152], [3.361, 9.25, 18.227], [-0.08, 9.388, 18.606], [3.318, 8.907, 23.966], [3.531, 2.586, 19.653], [1.224, 3.078, 18.976], [-0.221, 5.369, 20.167], [1.563, 1.26, 21.952], [8.507, 6.916, 19.862], [6.881, 5.348, 20.346], [3.291, 5.328, 20.304], [5.067, 3.982, 22.152], [8.201, 4.763, 15.278], [8.568, 3.985, 22.156], [5.022, 6.653, 19.818], [5.501, 4.344, 14.897], [3.316, 1.214, 23.906], [-0.184, 6.466, 23.917], [3.318, 10.346, 22.436], [2.885, 5.786, 15.42], [6.817, 6.465, 23.912], [1.568, 3.985, 22.151], [8.527, 0.588, 17.978], [6.896, 0.094, 20.247], [8.584, 8.472, 18.442], [5.074, 1.368, 19.9], [-0.18, 3.655, 23.965], [5.909, 9.32, 14.04], [5.066, 7.761, 23.542], [-0.184, 10.348, 22.437], [10.026, 3.531, 15.127], [6.816, 3.655, 23.967], [6.663, 2.61, 19.803], [-0.184, 8.909, 23.965], [8.564, 1.261, 21.955], [3.309, 0.104, 20.342], [1.772, 1.373, 19.834], [1.597, 5.463, 18.325], [-0.202, 0.406, 20.157], [8.42, 1.507, 19.81], [1.598, 6.827, 19.824], [8.566, 7.761, 23.543], [8.568, 6.512, 21.958], [3.318, 6.465, 23.914], [5.066, 2.51, 23.542], [5.064, 1.26, 21.956], [-0.184, 1.215, 23.908], [7.057, 4.266, 18.547], [6.815, 8.906, 23.966], [3.309, 7.854, 19.974], [5.064, 6.508, 21.958], [1.647, 0.237, 18.223], [8.567, 2.51, 23.541], [1.566, 7.762, 23.546], [10.082, 4.453, 17.035], [10.113, 9.692, 16.515], [-0.183, 5.1, 22.443], [5.068, 9.232, 22.15], [3.318, 5.099, 22.441], [6.818, 1.214, 23.913], [6.631, 9.248, 18.559], [6.817, 5.097, 22.44], [1.566, 6.512, 21.961], [1.567, 2.51, 23.538], [6.818, 10.348, 22.439], [3.317, 3.656, 23.966], [7.976, 0.582, 15.192], [8.304, 5.768, 12.946], [3.803, 3.119, 16.875], [2.55, 5.212, 13.0], [1.608, 3.281, 14.829], [6.986, 4.984, 13.97], [8.235, 5.876, 18.165], [5.297, 3.004, 15.956], [6.512, 9.497, 16.654], [6.723, 7.858, 20.123], [8.725, 1.002, 12.578], [-0.015, 4.304, 18.691], [-0.15, 7.971, 20.148], [-0.001, 10.369, 13.599], [6.607, 2.963, 17.114], [6.263, 0.001, 15.324], [3.74, 7.346, 13.987], [9.422, 6.598, 16.029], [3.278, 9.511, 16.336], [1.62, 0.258, 15.456], [9.323, 2.714, 13.582], [4.991, 0.114, 18.42]]}, "notes_on_the_results": {"known_limit": "Where our DFT code holds a lanthanide's 4f shell in the core, it uses pslibrary's PAW files with an added f projector. That projector was set by agreement with VASP, so a repeat in VASP isn't wholly independent. "}, "run_times": ["melt and quench of 2 cells with the learned potential PET-MAD, 64 runs (166 atoms): 2,229 to 7,440 s each on 4 vCPUs (AMD EPYC, Intel Xeon).", "r²SCAN relaxation in our DFT code, 127 runs (166 atoms): 146 to 2,264 s each on 16 vCPUs (AMD EPYC, Intel Xeon).", "HSE06 single point in our DFT code, 4 runs (166 atoms): 524 to 1,050 s each on 16 vCPUs (AMD EPYC, Intel Xeon)."]}